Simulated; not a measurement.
{"formula": "Sr3In3Sn", "space_group": "C2/m", "property": "Mössbauer parameters", "of": {"nucleus": "119Sn"}, "method": {"name": "r²SCAN", "program": "dft", "known_error": "In our tests its isomer shifts missed 27 measured ones by 0.12 mm/s on average, and its splittings were typically a quarter off, and too large for tin(II)."}, "notes": ["The parameters are for atoms at rest. Velocities are for the γ ray of 23.87 keV. The splitting has the sign of eQVzz, for the excited level's tabulated quadrupole moment Q of −132 mb (Stone, IAEA, INDC(NDS)-0833, 2021).", "The isomer shift is against CaSnO₃ or SnO₂, from the density at the nucleus by a straight line that is fitted to the measured shifts of 27 sites. How well it ranks similar crystals hasn't been tested.", "Spin–orbit coupling is left out, which can move the gradients at and beside In and Sn. In our tests it moved some heavy elements' by next to nothing, and Bi's in Bi₂Se₃ by over half."], "structure": {"cell": {"a": 12.165, "b": 4.952, "c": 16.513, "beta": 108.88}, "sites": [["Sr", "4i", 0.0212, 0, 0.3776], ["Sr", "4i", 0.1077, 0, 0.9254], ["Sr", "4i", 0.2358, 0, 0.2262], ["In", "4i", 0.3623, 0, 0.4664], ["In", "4i", 0.3939, 0, 0.9231], ["In", "4i", 0.4772, 0, 0.7724], ["Sn", "4i", 0.2681, 0, 0.6151]], "relaxed_in": "r²SCAN", "starting_structure": "a calculated one from the Alexandria database"}, "values": {"sites": {"Sn": {"isomer_shift_mm_per_s": 2.01, "quadrupole_splitting_mm_per_s": 0.37, "Vzz_1e21_V_per_m2": -4.41, "asymmetry": 0.23, "Vzz_axis": "towards a neighbouring In"}}}, "ground_state": {"method": "r²SCAN", "program": "dft", "energy_above_hull_meV_per_atom": 99, "magnetic_order": "none"}, "notes_on_the_results": {"notes": ["By Löwdin's projections, Sn's valence shell holds 1.29 s and 2.83 p electrons, of which the p orbital along the axis of Vzz holds 0.99 electrons, and the two across it 0.92 each on average. These counts move charge from anions to cations, so they compare only between sites with like neighbours, and to about 0.03 electron. In our tests an imbalance of under 0.2 electron followed the gradient poorly. In a few test crystals an s electron was worth about +3.6 mm/s of shift, and a p electron −0.4."]}, "run_times": {"this_property": ["r²SCAN single point with electric field gradients, 2 runs (14 atoms): 19 s (225 k-points) and 25 s (432 k-points) on 16 vCPUs (AMD EPYC).", "r²SCAN single point (14 atoms, 225 k-points): 34 s on 16 vCPUs (Intel Xeon).", "Together these used 21 vCPU-minutes."]}}